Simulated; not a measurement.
{"formula": "BaIn2Se4", "space_group": "I422", "property": "phonon spectrum", "method": {"name": "harmonic phonons by finite displacements in r²SCAN+rVV10", "program": "The DFT code for the forces and phonopy 4.13 for the dynamical matrices, with our own scripts for the force constants, their interpolation and the sums", "known_error": "In our tests of r²SCAN on insulators without moments, the highest optical frequency at Γ, without any longitudinal shift, was typically 1.3% from the measured one (91 crystals) and the entropy at 298 K 1.2% (62), with nine in ten within about 6 and 4%, but one soft polar mode was 30% too low. Those tests had phonopy's usual interpolation, and not this one, which hasn't been tested against measurement. It's least sure for the softest sound waves, which it can make too stiff or too soft, and so for the displacements, above all in layers, chains or molecules."}, "notes": ["The force constants are from frozen waves at 4 distinct wavevectors, on a superlattice that is at least 13 Å across.", "The LO–TO splitting is from Born charges and ε∞ found by perturbation theory with r²SCAN.", "The sums over the modes are given whether or not the crystal survives to each temperature, and leave out anharmonicity and thermal expansion.", "An instability between the calculated wavevectors could be missed, as could a weak one to a uniform strain.", "The Debye temperature is that of a Debye spectrum with the same mean frequency, and can lie far from the usual one, which rests on the sound waves.", "Wavevectors q are in the reciprocal axes of the conventional cell.", "The remaining notes are on the crystal's structure and ground state.", "The gap in r²SCAN+rVV10 is typically 20 to 30% too narrow, by our tests."], "caution": "The crystal's structure or ground state is in some doubt; see the notes after the results.", "structure": {"cell": {"a": 8.036, "c": 6.711}, "sites": [["Ba", "2a", 0, 0, 0], ["In", "4c", 0, 0.5, 0], ["Se", "8j", 0.1755, 0.6755, 0.25]], "relaxed_in": "r²SCAN+rVV10", "starting_structure": "a calculated one from the Alexandria database"}, "values": {"has_imaginary_modes": false, "highest_frequency_cm-1": 243, "optical_frequencies_at_gamma_cm-1": [37, 55, 55, 82, 82, 94, 96, 115, 115, 124, 161, 180, 181, 181, 189, 207, 207, 243], "frequencies_at_zone_boundary_cm-1": {"q = (1/2, 1/2, 0)": [33, 43, 49, 52, 52, 57, 62, 90, 100, 109, 110, 112, 125, 165, 175, 182, 184, 190, 207, 229, 243], "q = (1/2, 0, 1/2)": [36, 38, 49, 55, 58, 76, 79, 81, 88, 96, 104, 111, 119, 175, 177, 179, 180, 213, 216, 225, 228], "q = (0, 0, 1)": [42, 45, 45, 54, 54, 59, 82, 93, 93, 106, 108, 108, 128, 171, 175, 175, 187, 190, 226, 226, 242]}, "dispersion_cm-1": {"(ζ, 0, 0)": {"ζ = 0": [0, 0, 0, 37, 55, 55, 82, 84, 94, 96, 115, 124, 131, 161, 180, 181, 182, 189, 207, 229, 243], "ζ = 1/4*": [18, 19, 31, 40, 54, 55, 79, 81, 97, 97, 112, 125, 128, 162, 178, 181, 183, 190, 209, 228, 243], "ζ = 1/2*": [32, 33, 48, 49, 54, 55, 76, 80, 100, 100, 107, 122, 126, 165, 176, 179, 185, 190, 215, 226, 243], "ζ = 3/4*": [39, 42, 47, 53, 55, 57, 80, 86, 96, 103, 107, 114, 127, 169, 175, 177, 187, 190, 222, 226, 242], "ζ = 1": [42, 45, 45, 54, 54, 59, 82, 93, 93, 106, 108, 108, 128, 171, 175, 175, 187, 190, 226, 226, 242]}, "(ζ, ζ, 0)": {"ζ = 0": [0, 0, 0, 37, 55, 55, 82, 84, 94, 96, 115, 124, 131, 161, 180, 181, 182, 189, 207, 229, 243], "ζ = 1/8*": [13, 14, 22, 39, 54, 55, 78, 84, 94, 97, 115, 124, 129, 162, 179, 182, 182, 189, 207, 229, 243], "ζ = 1/4*": [24, 27, 40, 43, 52, 57, 71, 87, 93, 102, 114, 124, 125, 163, 177, 182, 183, 190, 207, 229, 243], "ζ = 3/8*": [31, 38, 47, 50, 50, 60, 63, 91, 94, 106, 113, 116, 125, 164, 175, 182, 184, 190, 207, 229, 243], "ζ = 1/2": [33, 43, 49, 52, 52, 57, 62, 90, 100, 109, 110, 112, 125, 165, 175, 182, 184, 190, 207, 229, 243]}, "(0, 0, ζ)": {"ζ = 0": [0, 0, 0, 39, 55, 55, 82, 82, 94, 99, 115, 115, 124, 161, 181, 181, 189, 207, 207, 226, 243], "ζ = 1/4*": [21, 23, 42, 50, 50, 55, 80, 85, 89, 100, 109, 111, 118, 168, 180, 181, 186, 208, 211, 229, 237], "ζ = 1/2*": [35, 37, 47, 53, 55, 73, 85, 85, 86, 96, 105, 106, 117, 178, 178, 178, 180, 213, 218, 221, 234], "ζ = 3/4*": [42, 47, 47, 52, 54, 59, 86, 88, 92, 101, 106, 113, 121, 172, 176, 177, 184, 201, 221, 224, 240], "ζ = 1": [42, 45, 45, 54, 54, 59, 82, 93, 93, 106, 108, 108, 128, 171, 175, 175, 187, 190, 226, 226, 242]}}, "density_of_states": {"bin_width_cm-1": 20, "percent_of_modes": [0, 6, 19, 8, 12, 14, 3, 0, 12, 9, 7, 8, 2]}, "mean_frequency_cm-1": 123, "mean_frequency_by_element_cm-1": {"Ba": 77, "In": 127, "Se": 132}, "debye_temperature_of_the_mean_frequency_K": 235, "widest_gap_cm-1": 30, "branch_groups": [{"branches": 13, "range_cm-1": [0, 131], "kinetic_energy_percent": {"Se": 51, "In": 26, "Ba": 23}}, {"branches": 8, "range_cm-1": [161, 243], "kinetic_energy_percent": {"Se": 67, "In": 32}}], "zero_point_energy_meV_per_atom": 22.8, "vibrational_free_energy_meV_per_atom": {"50 K": 21, "100 K": 14, "200 K": -13, "298 K": -52, "600 K": -215, "1000 K": -491}, "vibrational_entropy_J_per_K_mol_atoms": {"50 K": 7.9, "100 K": 18.5, "200 K": 33.2, "298 K": 42.7, "600 K": 59.8, "1000 K": 72.4}, "isochoric_heat_capacity_J_per_K_mol_atoms": {"50 K": 11.6, "100 K": 18.9, "200 K": 23.0, "298 K": 24.0, "600 K": 24.7, "1000 K": 24.9}, "isochoric_specific_heat_at_298_K_J_per_g_K": 0.247, "mean_on_site_force_constant_N_per_m": {"Ba": 54, "In": 146, "Se": 99}, "rms_displacement_along_one_axis_at_298_K_Å": {"Ba": 0.123, "In": 0.122, "Se": 0.122}, "rms_displacement_along_one_axis_at_0_K_Å": {"Ba": 0.043, "In": 0.043, "Se": 0.047}, "rms_displacement_by_axis_at_298_K_Å": {"Ba": {"c": 0.147, "perpendicular to c": 0.11}, "In": {"c": 0.095, "perpendicular to c": 0.133}, "Se": {"c": 0.121, "perpendicular to c": 0.122}}}, "ground_state": {"method": "r²SCAN+rVV10", "program": "dft", "energy_above_hull_meV_per_atom": 28, "magnetic_order": "none"}, "notes_on_the_results": {"notes": ["For the interpolation, each force constant, apart from the dipoles' part, which is summed by Ewald's method, is shared among its pair's periodic images, with weights that fall as the seventh power of their distance, and the shares are then adjusted to meet Born and Huang's conditions of rotational invariance and zero stress. That leaves the modes at the superlattice's own wavevectors as they were calculated.", "The optical frequencies at Γ are without the shift of the longitudinal modes, which takes none above the highest.", "The zone's boundary is listed only where a wave doubles the cell. The softest mode there has 59% of its kinetic energy on Se and 41% on In, and moves the atoms mostly along c.", "The dispersion's lines are in the reciprocal axes of the conventional cell, and run from Γ up to the wave that doubles the primitive cell. A point with * is interpolated, which is least sure for the lowest branches, and can make a real mode imaginary, or an imaginary one real. At ζ = 0 the longitudinal modes have their shift for that direction.", "The remaining notes are on the crystal's structure and ground state.", "The crystal lies 28 meV per atom above another structure of this formula, one from the Materials Project in space group Fddd."]}, "run_times": {"this_property": ["r²SCAN+rVV10 single point, 9 runs (7 atoms, 128 k-points): 21 to 42 s each on 4 vCPUs (Intel Xeon), summing to 5.5 min.", "r²SCAN+rVV10 single point, 21 runs (14 atoms, 64 k-points): 8 to 43 s each on 16 vCPUs, summing to 9.2 min.", "r²SCAN DFPT permittivity and Born charges with their ground state (7 atoms, 4×4×4 k-mesh, further k-points of its own for the field's response): 45 s on 4 vCPUs (Intel Xeon).", "phonopy, phonon spectrum and thermal properties from given force constants (7 atoms): 2 s on 4 vCPUs (Intel Xeon).", "phonopy, phonon spectrum and thermal properties from given force constants (7 atoms): 5 s on 1 vCPU (Intel Xeon).", "phonopy, phonon density of states from given force constants (7 atoms): 2 s on 1 vCPU (Intel Xeon).", "phonopy, phonon dispersion from given force constants (7 atoms): 1 s on 1 vCPU (Intel Xeon).", "Together these used 2.9 vCPU-hours."]}}